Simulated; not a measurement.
{"formula": "V3Pt", "space_group": "Pm-3n", "property": "orbital make-up of the electronic states", "method": {"name": "r²SCAN, with Löwdin's projections of the states", "program": "our DFT code", "known_error": "In our tests on 61 crystals, our DFT code and VASP agreed within 0.05 eV on a centre and 1 point on a share nine times in ten, but another choice of orbitals often changes a share by 10 to 60% of itself, and typically moves a centre by 0.1 eV, or by 0.3 for an early metal's d and 0.7 for a metal's p."}, "notes": ["Our DFT code projects the states on free atoms' orbitals, made orthogonal by Löwdin's method, and our own script averages over energy, so counts and shares are approximate.", "A shell's centre is the mean energy of the middle 80% of its filled states, over all its element's atoms, and its marks are the means around their 10% and 90% points. Its count includes its share of the bonds, so a formally empty shell has one too.", "Energies are from the Fermi level, and states are counted down to −12 eV, or −17 for V 3d. A shell may have gaps between its marks, so its centre is a mean and needn't be a level. Weight in a distant band can pull a mark far out, and the centre too.", "Densities of states are of both spins, and are converged to about 5%, except beside narrow peaks and in dips. Those at the Fermi level are averaged over about 0.1 eV, so beside a steep edge they take in its tail.", "The rest of the states lies in shells that aren't named, such as most elements' outer s, or in no orbital, as between the atoms. Most metals' empty p shells aren't projected on, so their neighbours' counts and shares take in part of that weight.", "These states are calculated without spin–orbit coupling, which would split Pt 5d.", "The remaining notes are on the crystal's structure and ground state.", "r²SCAN can give a metal moments that are too large, or that the real one lacks, and can choose the wrong order."], "structure": {"cell": {"a": 4.794}, "sites": [["V", "6c", 0.25, 0, 0.5], ["Pt", "2a", 0, 0, 0]], "relaxed_in": "r²SCAN", "starting_structure": "a measured one from the Crystallography Open Database"}, "values": {"filled_shells": {"V 3d": {"electrons_per_atom": 3.9, "centre_eV": -1.84, "lower_mark_eV": -5.0, "upper_mark_eV": -0.4}, "Pt 5d": {"electrons_per_atom": 8.7, "centre_eV": -4.84, "lower_mark_eV": -5.5, "upper_mark_eV": -3.0}}, "states_at_the_fermi_level_per_eV_per_atom": 1.03, "mean_states_per_eV_per_atom_in_ranges_from_the_fermi_level": {"−1.5 to 0 eV": 1.08, "−0.3 to 0 eV": 0.87, "0 to 0.3 eV": 1.05, "0 to 1.5 eV": 1.08}, "shares_at_the_fermi_level_percent": {"V 3d": 81, "Pt 5d": 10, "the rest": 9}, "states_at_the_fermi_level_per_eV_per_atom_of_its_element": {"V 3d": 1.11, "Pt 5d": 0.42}}, "ground_state": {"method": "r²SCAN", "program": "our DFT code", "energy_above_hull_meV_per_atom": 0, "magnetic_order": "antiferromagnetic"}, "notes_on_the_results": {"notes": ["Within 1.5 eV of the Fermi level the density of states, per eV and atom and averaged over about 0.1 eV, is highest (1.88) at the lower end of that range. Within 1.5 eV of the Fermi level it is lowest (0.59) at −0.35 eV."]}, "run_times": {"this_property": ["Our DFT code, r²SCAN single point with density of states (8 atoms, 8×8×8 k-mesh, 14×14×14 k-mesh for the density of states, spin-polarised): 2.0 min on 16 vCPUs (AMD EPYC)."]}}